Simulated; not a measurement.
{"property": "formation energy and charge levels of a defect in a 2D semiconductor or insulator", "host": "monolayer WSe₂ (2H)", "formula": "WSe2", "defect": "an adatom of Rb", "symbol": "Rb_ad", "series": ["Adatoms on monolayer WSe₂, with what is put in changing", "Monolayers with Rb as an adatom, with the host changing"], "method": "Plane-wave PAW DFT in our DFT code, on a free-standing monolayer that repeats only in its plane, with no symmetry and no vibrations. r²SCAN+rVV10 made 71 rough relaxations in a cell of 48 sites at one k-point, from different sites, remade bonds, random moves and net spins, and from the lowest neutral shapes among 120 relaxations in a learned potential. The search had no starts from the learned potential PET-MAD. In 3,051 other cases its starts gave a neutral form over 0.1 eV (4% of a typical gap) below the other first starts' in 1.0%, and such a form of another defect in 2.4%. That test covered only neutral states. r²SCAN+rVV10 relaxed the lowest few at each charge in the main cell of 108 sites at Γ, and HSE06, which has no dispersion here, relaxed the lowest few of those, and each charge's shape at the next. r²SCAN+rVV10 also tried HSE06's lowest. rev-vdW-DF2 relaxed only r²SCAN+rVV10's lowest, or failing that HSE06's. Each of these three functionals has its own lattice, which is held. Forces were brought under 0.025 eV/Å. The charges from −2 to +2 were tried. The screened hybrid is a single point on HSE06's structure. It is r²SCAN with a share of exact exchange that follows the sheet's calculated screening, from 6% at short range to 100% at long range. Spin–orbit coupling is only in the values that name it, which are single points with any moment along the normal. Each listed charge's lowest state in the main cell was tested by our DFT code's search for lower electronic states. A charged cell is corrected to a lone defect by our own form of the dielectric-slab correction (after Komsa and others, Phys. Rev. X 4, 031044), with r²SCAN+rVV10's static polarisabilities and the far atoms' potentials.", "lab_check_and_known_error": "This kind missed its lab check for levels, sites and ionisation energies, and passed it for the type of doping. The levels were measured by tunnelling in Mo and W dichalcogenides on substrates, while these sheets are free, and are themselves uncertain by 0.1 to 0.35 eV. With spin–orbit shifts added, HSE06's one-electron levels missed 21 measured depths by 0.30 eV on average (14% of the gap, against a mark of 10%), mostly by being shallower, and ordered 87% of clearly different pairs rightly. Its charge transition levels missed 12 by 0.29 eV (15%), the screened hybrid's by 0.27 (14%), and both ordered only 55% rightly. HSE06 had the measured type of doping in 24 of 26 cases, and the site, shape or spin in 10 of 14, some of them measured on thicker crystals, and two hosts' ionisation energies missed by 3% on average. Before doubtful measurements were set aside those were 25 of 29, 10 of 15 and, for three hosts, 6%. No formation energy was checked against a measurement. In r²SCAN+rVV10, and mostly in Mo and W dichalcogenides, a cell about twice as large moved formation energies and levels by 0.02 eV on average (under 1% of the mean energy or gap), though a shallow carrier's can move by 0.2. In that functional VASP repeated 49 formation energies to 0.02 eV on average (0.7% of their mean size), and 99 levels to under 0.01 eV (0.3% of the gap). In 59 cases from across this kind, a search with three times the starts found an HSE06 state that was over 0.1 eV lower (4% of a typical gap) at 10 of 195 charges, by up to 0.85 eV, though at none in a Mo or W dichalcogenide.", "definitions": "A defect counts as named while its guests stay near their sites and no other atom leaves its own by most of a bond. Other defects of the same atoms, such as swaps, weren't searched in full. Charge transition levels are thermodynamic, between the lowest shapes and spins found at each charge, and include the weakly screened energy of charging a sheet in vacuum. Of the band gaps, only the screened hybrid's and G₀W₀'s have that energy too, so a level just beyond another method's edge (a negative depth) can be inside a free sheet's gap. The screened hybrid's depths can be a few tenths of an eV too large, as its gap is mostly wider than G₀W₀'s and lacks spin–orbit coupling. A substrate or a dielectric would narrow the gap, and make donors and acceptors shallower. A carrier spreads over the cell if its mean weight on the outer half of the atoms is over 60% of that on all. A charge that is only such a carrier isn't counted, and a method that doesn't hold a charge has no value for its levels. A defect that is positive at mid-gap acts as a donor, and one that is negative as an acceptor, while a neutral one may still be a deep trap. There two charges are given where a level lies within 0.1 eV, and a neutral defect's spread carrier counts as given up. The screening length is 2π times the in-plane polarisability. One-electron levels are Kohn–Sham eigenvalues above that method's valence band, aligned by the far atoms with no charge correction. They're among the ten bands on either side of the last filled one, less those that spread over the cell. Without spin or spin–orbit coupling each holds two electrons. HSE06's solid reservoirs have r²SCAN+rVV10's cells, which are scaled to its own minimum unless they hold layers, chains or molecules. In a limit that is rich in one of the host's elements, the monolayer sets the other's, and no further compound is considered. A method in which the monolayer is unstable against its elements has no such limits. Heights count from the bent sheet, and nearest atoms are in Å from the defect's middle, with z along the normal. Moments are Hirshfeld's. A small v is a vacancy.", "notes": ["At the charge +2, r²SCAN+rVV10 didn't hold a further hole at the defect.", "In r²SCAN+rVV10 the level to the charge -2 lies well inside the conduction band, and isn't listed."], "host_values": {"lattice_constants_Å": {"HSE06": [3.287], "r²SCAN+rVV10": [3.299], "rev-vdW-DF2": [3.304]}, "bonds_in_HSE06_Å": {"W–Se": [2.52]}, "band_gap_eV": {"HSE06": 2.08, "screened hybrid": 2.58, "r²SCAN+rVV10": 1.7, "rev-vdW-DF2": 1.6, "r²SCAN+rVV10 with spin–orbit coupling": 1.41, "G₀W₀ from r²SCAN, on HSE06's structure": 2.35}, "valence_band_from_the_vacuum_eV": {"HSE06": -5.47, "screened hybrid": -5.77, "r²SCAN+rVV10": -5.34, "rev-vdW-DF2": -5.31, "r²SCAN+rVV10 with spin–orbit coupling": -5.09}, "static_screening_length_in_r²SCAN+rVV10_Å": 44.1, "formation_energy_eV_per_formula_unit": {"HSE06": -1.94, "r²SCAN+rVV10": -1.62, "rev-vdW-DF2": -1.48}}, "formation_energy_when_neutral_eV": {"caution": "Some of these results are doubtful; see the notes after them.", "from bcc Rb": {"HSE06": -0.2, "r²SCAN+rVV10": -0.57, "rev-vdW-DF2": -0.37}, "notes_on_the_results": {"caution": ["A carrier spreads over the cell, so this value depends on the cell's size. In r²SCAN+rVV10 it moves by +0.24 eV from Γ to the zone's boundary."]}}, "energy_released_as_the_free_neutral_atom_joins_the_sheet_eV": {"HSE06": 0.94, "r²SCAN+rVV10": 1.39, "rev-vdW-DF2": 1.11}, "charge_with_the_Fermi_level_at_mid_gap": {"HSE06": "+1", "screened hybrid": "+1", "r²SCAN+rVV10": "+1", "rev-vdW-DF2": "+1"}, "charges_stable_within_the_gap": {"HSE06": [1, 0], "screened hybrid": [1, 0]}, "charge_transition_levels": [{"transition": "(+1/0)", "caution": "Some of these results are doubtful; see the notes after them.", "from_the_vacuum_eV": {"HSE06": -3.81, "screened hybrid": -3.88, "r²SCAN+rVV10": -3.99, "rev-vdW-DF2": -4.08, "r²SCAN+rVV10 with spin–orbit coupling": -4.01}, "above_the_valence_band_eV": {"HSE06": 1.66, "screened hybrid": 1.89, "r²SCAN+rVV10": 1.35, "rev-vdW-DF2": 1.24, "r²SCAN+rVV10 with spin–orbit coupling": 1.08}, "below_the_conduction_band_eV": {"HSE06": 0.41, "screened hybrid": 0.69, "r²SCAN+rVV10": 0.35, "rev-vdW-DF2": 0.36, "r²SCAN+rVV10 with spin–orbit coupling": 0.34}, "notes_on_the_results": {"caution": ["A carrier spreads over the cell, so this is a shallow, band-like level whose depth is mostly set by the cell's size, above all in the screened hybrid. In r²SCAN+rVV10 it moves by +0.24 eV from Γ to the zone's boundary."]}}, {"transition": "(0/-1)", "caution": "Some of these results are doubtful; see the notes after them.", "from_the_vacuum_eV": {"HSE06": -3.08, "screened hybrid": -3.15, "r²SCAN+rVV10": -3.17, "rev-vdW-DF2": -3.35, "r²SCAN+rVV10 with spin–orbit coupling": -3.17}, "above_the_valence_band_eV": {"HSE06": 2.4, "screened hybrid": 2.62, "r²SCAN+rVV10": 2.18, "rev-vdW-DF2": 1.96, "r²SCAN+rVV10 with spin–orbit coupling": 1.92}, "below_the_conduction_band_eV": {"HSE06": -0.32, "screened hybrid": -0.04, "r²SCAN+rVV10": -0.48, "rev-vdW-DF2": -0.36, "r²SCAN+rVV10 with spin–orbit coupling": -0.51}, "notes_on_the_results": {"caution": ["A carrier spreads over the cell at one of the two charges, so this value depends on the cell's size. In r²SCAN+rVV10 it moves by -0.23 eV from Γ to the zone's boundary. At the charge -1 the carrier is lower when spread over the cell in r²SCAN+rVV10, where a higher state that holds it is counted."]}}], "agreement_of_the_methods": "HSE06, r²SCAN+rVV10 and rev-vdW-DF2 agree on the sign of the formation energy from the elements, and span 0.37 eV, or 65% of the largest. HSE06, screened hybrid, r²SCAN+rVV10 and rev-vdW-DF2 agree on its charge at mid-gap. From the vacuum, the 4 functionals' (+1/0) levels span 0.27 eV, or 13% of HSE06's gap. From the vacuum, the 4 functionals' (0/-1) levels span 0.27 eV, or 13% of HSE06's gap.", "states": [{"charge": 1, "method": "HSE06", "net_spin_μB": 0, "structure": "One Rb lies 2.94 Å beyond the sheet's outer plane of atoms, in line with a site of W along the normal, with 3 Se at 3.51 Å.", "Bader_charges_e": ["Rb +0.92"], "one_electron_levels_in_the_gap_eV": {"HSE06": [], "r²SCAN+rVV10 with spin–orbit coupling": []}, "charge_correction_eV": 1.13, "nearest_atoms": ["Rb 0.00 0.00 4.61", "Se 1.66 -0.96 1.67", "Se -1.66 -0.96 1.67", "Se 0.00 1.91 1.67", "W 0.00 0.00 0.02"]}, {"charge": 0, "method": "HSE06", "net_spin_μB": 1, "structure": "One Rb lies 2.77 Å beyond the sheet's outer plane of atoms, in line with a site of W along the normal, with 3 Se at 3.38 Å and 1 W at 4.42 Å.", "largest_moments_μB": ["W 0.17", "W 0.08", "W 0.08", "W 0.08", "W 0.07", "W 0.07", "W 0.07"], "Bader_charges_e": ["Rb +0.90"], "electrons_spread_over_the_cell": 1, "one_electron_levels_in_the_gap_eV": {"HSE06": [], "r²SCAN+rVV10 with spin–orbit coupling": []}, "nearest_atoms": ["Rb 0.00 0.00 4.43", "Se 0.00 1.92 1.65", "Se -1.66 -0.96 1.65", "Se 1.66 -0.96 1.65", "W 0.00 0.00 0.01"], "next_states_found": [{"higher_by_eV": {"HSE06": 0.03}, "net_spin_μB": 1, "structure": "One Rb lies 2.79 Å beyond the sheet's outer plane of atoms, in a hollow, with 3 Se at 3.40 Å."}, {"higher_by_eV": {"HSE06": 0.05}, "net_spin_μB": 1, "structure": "One Rb lies 2.75 Å beyond the sheet's outer plane of atoms, in line with a site of W along the normal, with 3 Se at 3.33 and 3.40 (×2) Å and 1 W at 4.41 Å."}]}, {"charge": -1, "method": "HSE06", "net_spin_μB": 0, "structure": "One Rb lies 2.71 Å beyond the sheet's outer plane of atoms, in line with a site of W along the normal, with 3 Se at 3.29 (×2) and 3.31 Å and 1 W at 4.38 Å. Of the host's atoms, these have drawn together: W–W from 3.29 to 2.91 Å.", "Bader_charges_e": ["Rb +0.85"], "one_electron_levels_in_the_gap_eV": {"HSE06": ["0.23: filled, 67% on W, 33% on Se", "1.52: filled, 59% on W, 39% on Se"], "r²SCAN+rVV10 with spin–orbit coupling": ["1.14 (×2): filled"]}, "charge_correction_eV": 0.46, "nearest_atoms": ["Rb 0.00 0.00 4.37", "Se -0.10 1.78 1.60", "Se 1.49 -0.98 1.60", "Se -1.86 -1.09 1.86", "W -0.40 -0.22 0.01"]}], "lowest_neutral_shapes_of_the_search": [{"method": "r²SCAN+rVV10, roughly, in the small cell", "above_the_lowest_eV": 0.0, "net_spin_μB": 1, "structure": "One Rb lies 2.68 Å beyond the sheet's outer plane of atoms, in line with a site of W along the normal, with 3 Se at 3.28 and 3.34 (×2) Å and 1 W at 4.34 Å."}, {"method": "r²SCAN+rVV10, roughly, in the small cell", "above_the_lowest_eV": 0.03, "net_spin_μB": 1, "structure": "One Rb lies 2.70 Å beyond the sheet's outer plane of atoms, in a hollow, with 3 Se at 3.31 and 3.33 (×2) Å."}], "run_times": ["r²SCAN+rVV10 single point in our DFT code (48 atoms): 18 s on 4 vCPUs (AMD EPYC).", "r²SCAN+rVV10 rough relaxations of the search, up to eight in turn, in our DFT code, 16 runs (49 atoms): 47 to 7,891 s each on 4 vCPUs (AMD EPYC, AMD EPYC 9755, Intel Xeon).", "relaxations with a learned potential, and not DFT (49 atoms): 8 s on one shared H100.", "r²SCAN+rVV10 single point in our DFT code, 5 runs (108 to 109 atoms): 36 to 222 s each on 16 vCPUs (AMD EPYC, AMD EPYC 9755, Intel Xeon 6975P-C, Intel Xeon Platinum 8488C).", "r²SCAN+rVV10 relaxation in our DFT code, 11 runs (109 atoms): 86 to 1,524 s each on 16 vCPUs (AMD EPYC 9755, Intel Xeon 6975P-C).", "HSE06 single point in our DFT code (108 atoms): 14 s on one H200.", "HSE06 relaxation in our DFT code, 10 runs (109 atoms): 12 to 69 s each on one H100.", "HSE06 search for a lower electronic state in our DFT code, 4 runs (109 atoms): 55 to 121 s each on one H100.", "r²SCAN+rVV10 search for a lower electronic state in our DFT code, 4 runs (109 atoms): 732 to 2,694 s each on 16 vCPUs (AMD EPYC 9755, Intel Xeon 6975P-C).", "screened hybrid single point in our DFT code (108 atoms): 24 s on one H100.", "screened hybrid single point with a search for a lower electronic state in our DFT code, 3 runs (109 atoms): 43 to 203 s each on one H100.", "rev-vdW-DF2 single point in our DFT code (108 atoms): 27 s on 16 vCPUs (AMD EPYC).", "rev-vdW-DF2 relaxation with a search for a lower electronic state in our DFT code, 3 runs (109 atoms): 100 to 259 s each on 16 vCPUs (AMD EPYC 9755, Intel Xeon 6975P-C).", "r²SCAN+rVV10 spin–orbit single point in our DFT code (108 atoms): 14 s on one H100.", "r²SCAN+rVV10 spin–orbit single point with a search for a lower electronic state in our DFT code, 3 runs (109 atoms): 22 to 67 s each on one H100."]}